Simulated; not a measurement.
{"formula": "CuInS2", "space_group": "I-42d", "property": "sound speeds, the Debye temperature, and rough estimates of the thermal conductivity", "method": {"name": "Christoffel's equation for sound, starting from the crystal as relaxed in optB86b-vdW", "program": "VASP 6.6.1", "run_in": "optB86b-vdW", "by_quantity": ["Debye temperature, longitudinal speed of sound, transverse speed of sound: optB86b-vdW, from the elastic constants"], "in_general": "The elastic constants, from strained cells in the ground state's own method, give the speeds and the Debye temperature. Cahill's model gives the conductivity of a glass, and Slack's formula a rough one for the crystal, with no scattering calculated and the anharmonicity guessed from Poisson's ratio. In our test on 51 measured crystals, with r²SCAN's elastic constants, Slack's was typically off by a factor of 2.6, either way. The ground state's own program gives the stresses. Our own scripts fit the elastic constants to them, and apply the published formulas."}, "structure": {"cell": {"a": 5.535, "c": 11.16}, "sites": [["Cu", "4a", 0, 0, 0], ["In", "4b", 0, 0, 0.5], ["S", "8d", 0.2193, 0.25, 0.125]], "relaxed_in": "optB86b-vdW", "starting_structure": "a measured one from the Crystallography Open Database"}, "values": {"longitudinal_sound_speed_of_a_polycrystal_in_km/s": 4.65, "shear_sound_speed_of_a_polycrystal_in_km/s": 2.27, "Debye_mean_of_the_sound_speeds_in_km/s": 2.52, "highest_sound_speed_in_any_direction_in_km/s": 4.97, "lowest_sound_speed_in_any_direction_in_km/s": 1.73, "acoustic_impedance_of_a_polycrystal_in_MRayl": 21.9, "Debye_temperature_from_the_elastic_constants_in_K": 270, "least_lattice_thermal_conductivity_at_300_K_by_Cahill's_model_in_W/(m_K)": 0.62, "lattice_thermal_conductivity_at_300_K_by_Slack's_formula_in_W/(m_K)": null}, "notes_on_the_results": {"notes": ["Sound, from the elastic constants by VASP's optB86b-vdW: in a polycrystal 4.65 km/s lengthwise and 2.27 in shear, from a bulk modulus of 69.7 GPa, a shear modulus of 24.2 GPa and a density of 4.71 g/cm³. Its acoustic impedance is 21.9 MRayl.", "The three waves' speeds in km/s are 4.32, 2.74 and 2.68 along a; 4.36, 2.74 and 2.74 along c. Over all directions they range from 1.73 to 4.97.", "Debye temperature: 270 K, from a mean speed of 2.52 km/s, which is over the single crystal's directions and weights the slowest waves most.", "Cahill's model gives 0.62 W/(m K) at 300 K for the conductivity that its lattice would have as a glass, which is roughly the least that it could have.", "In optB86b-vdW it is a metal, whose electrons carry and scatter heat, so Slack's estimate is left out."]}, "run_times": {"this_calculation": ["The learned potential PET-OMat, finite-difference Hessian to precondition DFT's relaxation, 4 runs (8 atoms): 11 to 12 s each on 4 vCPUs (AMD EPYC), summing to 46 s.", "VASP, optB86b-vdW relaxation in a fixed cell for the elastic constants, 4 runs (8 atoms, 12×12×12 k-mesh): from 8.0 min (3 steps) to 39 min (4 steps) on 16 vCPUs, summing to 94 min.", "Together these used 25 vCPU-hours."]}}